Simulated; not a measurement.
{"property": "adsorption energy", "adsorbate": "O3", "adsorbate_name": "ozone", "adsorbate_formula": "O3", "surface": "α-cristobalite SiO₂(101) with 4.9 single silanols per nm²", "series": ["Adsorption of oxidants on α-cristobalite SiO₂(101) with 4.9 single silanols per nm², changing the oxidant", "Adsorption of O3 on hydroxylated crystalline oxides, changing the oxide", "Adsorption of O3 on hydroxylated SiO₂, changing its form and face", "Adsorption of O3 on the metals, nitrides and oxides that meet in selective deposition, changing the surface", "Adsorption of O3 on α-cristobalite SiO₂(101), changing how the surface is ended"], "definition": "The energy of the slab with one adsorbate, less those of the relaxed clean slab and the free adsorbate, so that a negative one means binding. It has no zero-point, thermal or spin–orbit term.", "method": "Plane-wave PAW DFT, with a dipole correction and Gaussian smearing of 0.01 eV, extrapolated to none. r²SCAN+rVV10 relaxed the slabs at a cutoff of 570 eV with the Γ point. rev-vdW-DF2, RPBE-D3, HSE06-D3 and ωB97M-V are self-consistent single points on those structures, at 510 eV (570 for ωB97M-V). D3 is the dftd3 library's, with zero damping for RPBE and Becke–Johnson damping for HSE06. The free adsorbate is in a box, at Γ. The DFT code's cutoffs are the middle of a smooth edge, and its single points have its search for lower electronic states. The slab's runs have no spin, and that with the adsorbate was tested for a magnetic state.", "slab": "The slab was cut from the bulk crystal, with two sheets of tetrahedra. Its lowest layers are held at the bulk's places, and their cut bonds are capped with H. Its top was annealed with the learned potential PET-MAD-S 1.6, and r²SCAN+rVV10 then chose among several forms. Its cell has 64 O, 32 Si and 16 H, and one adsorbate on one side, which is 0.61 per nm².", "search": "The learned potential PET-MAD with D3 proposed poses from 80 starts and 24 further moves. DFT took a few steps in 10 trials, and went on to relax 4. The search was for the whole molecule, and didn't look for its reactions, whose products may lie much lower. Starts were put in contact, so a barrier may lie between the gas and a structure here.", "known_errors": "Against 14 measured energies of small molecules on hydroxylated silica, r²SCAN+rVV10 failed our check. It missed them by 0.51 eV on average (95% of their mean), mostly binding too strongly, and changes between like cases by 0.30 eV (326%). The other methods' errors in the energies were 83% in rev-vdW-DF2, 78% in RPBE-D3, 101% in HSE06-D3 and 93% in ωB97M-V. All but one of those cases set a powder against the best site of a small patch of glass, which has deep hollows and strained Si. They leave out additions across a Si–O bond, by a rule made after the first results. On quartz, the one crystal, r²SCAN+rVV10's error was 5%. In 76 adsorptions of molecules on silicon and, less often, its oxide and nitride, mostly weak ones, the mean differences from our values corrected to CCSD(T) were 8% (0.05 eV) for r²SCAN+rVV10, 10% for rev-vdW-DF2, 12% for ωB97M-V, 15% for RPBE-D3 and 17% for HSE06-D3. In 70 random cases, two searches that were at least as thorough as this one differed by over 0.05 eV in five (by up to 1.2 eV, or about 50%), and in a sixth only one of them found a minimum with the molecule whole. So a lower structure is missed in a few per cent or more. In 25 cases, 1.3 to 2 times the area moved the energy by 0.02 eV on average (1%), and 0.19 at most. In 27 cases on nine crystalline faces, a slab half as thick again moved it by 0.01 eV on average (1%) and 0.08 at most, but on rutile TiO₂(110) the thickness moved it by up to 0.3 eV (12%).", "adsorption_energy_eV": {"r²SCAN+rVV10": -0.34, "rev-vdW-DF2": -0.25, "RPBE-D3": -0.19, "HSE06-D3": -0.25, "ωB97M-V": -0.3}, "agreement": "The 5 functionals agree on the sign. They span 0.15 eV, or 44% of r²SCAN+rVV10's value.", "in_r²SCAN+rVV10": {"geometry": {"about": "A bond here is a distance within 0.4 Å of the sum of two covalent radii, or 0.3 Å with H.", "binding": "No atom of it is within bonding distance of the surface. It accepts 1 hydrogen bond.", "hydrogen_bonds_ang": [{"surface O–H···O": 2.06}], "height_of_its_lowest_O_over_the_outermost_O_ang": 0.5, "its_most_changed_bonds_free_and_adsorbed_ang": {"O–O": [[1.257, 1.264], [1.257, 1.252]]}, "largest_move_in_the_slab_but_for_H_ang": {"O": 0.37}, "shortest_distance_to_its_periodic_images_ang": 10.9}, "parts_of_the_energy_eV": {"straining_the_slab": 0.07, "straining_the_adsorbate": 0.0, "joining_the_two_in_those_shapes": -0.41}, "rVV10's_term_within_the_whole_eV": -0.13, "bader_charges_e": {"net_on_the_adsorbate's_atoms": 0.0, "at_its_closest_bonds_before_and_after": {"surface H (which had bonds to 1 O)": [0.62, 0.62], "adsorbate O (which had bonds to 1 O)": [-0.12, -0.15]}}, "dipole_of_the_free_adsorbate_debye": 0.65, "shift_of_the_vacuum_level_on_adsorption_eV": -0.13, "vibrations": {"about": "Harmonic and unscaled. The slab is fixed. Modes against the surface are rough, and those under 100 cm⁻¹ aren't listed.", "free_per_cm": [1244, 1152, 749], "adsorbed_per_cm": [1242, 1139, 762, 157], "change_of_zero_point_energy_on_adsorption_eV": 0.03}, "other_relaxed_structures": [{"binding": "No atom of it is within bonding distance of the surface. It accepts 1 hydrogen bond.", "energy_from_the_same_zero_eV": -0.31}, {"binding": "No atom of it is within bonding distance of the surface, and it has no ordinary hydrogen bond.", "energy_from_the_same_zero_eV": -0.27}], "structure": {"about": "In Å, from the slab's nearest atom, with z along the outward normal.", "cell_ang": [[12.857, 0.0, 0.0], [-2.052, 12.692, 0.0], [0.0, 0.0, 25.0]], "adsorbate": ["O -1.76 -0.45 0.97", "O -2.06 -1.66 0.79", "O -1.23 -2.38 0.18"], "nearest_atoms_of_the_slab": ["H 0.00 0.00 0.00", "O 0.18 -4.16 -1.68", "O -3.53 -0.97 -1.67", "O 0.57 0.34 -0.70", "O -1.05 -0.84 -2.50", "O -2.41 -4.27 -2.13", "Si -1.10 -5.15 -1.76", "O -5.08 -2.72 -0.34", "Si 0.47 -0.41 -2.14", "O 1.31 -1.78 -2.17", "O -1.46 -5.86 -0.34", "H -4.89 -3.67 -0.30", "Si -2.52 -0.18 -2.65", "O -2.37 1.37 -2.23", "Si -4.81 -1.97 -1.76", "Si 1.21 -3.34 -2.61"]}}, "orbital_levels_from_the_vacuum_eV": {"about": "A thin slab's edges differ from a thick crystal's, and may be those of either face. An empty level within 1.2 eV of the vacuum is left out.", "r²SCAN+rVV10": {"clean_slab_over_the_whole_zone": {"highest_filled": -8.31, "lowest_empty": -1.59}, "free_adsorbate": {"highest_filled": -8.2, "lowest_empty": -6.0}, "with_the_adsorbate_on_the_mesh": {"highest_filled": -8.06, "lowest_empty": -6.52, "shares_of_those_on_the_adsorbate": [0.0, 0.98]}}, "HSE06": {"clean_slab_over_the_whole_zone": {"highest_filled": -9.17, "lowest_empty": -1.4}, "free_adsorbate": {"highest_filled": -9.38, "lowest_empty": -5.45}, "with_the_adsorbate_on_the_mesh": {"highest_filled": -8.96, "lowest_empty": -5.93, "shares_of_those_on_the_adsorbate": [0.0, 0.98]}}}, "runs_below": "They are those on the slab with its adsorbate, and any that ran out of memory. The references' had like inputs, and are left out with their warnings. The first steps were stopped after six on purpose, which the DFT code can call a failure.", "run_times": ["search for poses with the learned potential PET-MAD-S 1.6.0 and D3 (115 atoms): 1,336 s on 16 vCPUs (AMD EPYC).", "r²SCAN+rVV10 first steps from several poses in the DFT code, 3 runs (115 atoms): 146 to 292 s each on 8 vCPUs (AMD EPYC).", "r²SCAN+rVV10 relaxation, 4 runs (115 atoms): 66 to 135 s each on 8 vCPUs (AMD EPYC).", "r²SCAN+rVV10 forces at displaced structures, for vibrations, in the DFT code (115 atoms): 567 s on 8 vCPUs (AMD EPYC).", "r²SCAN+rVV10 single point, 3 runs (115 atoms): 494 to 629 s each on 8 vCPUs (AMD EPYC).", "rev-vdW-DF2 and RPBE single points (115 atoms): 36 s on 8 vCPUs (AMD EPYC).", "HSE06 single point (115 atoms): 10 s on one H200.", "ωB97M-V single point (115 atoms): 16 s on one H200."]}